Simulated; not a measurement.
{"formula": "NbVSe4", "space_group": "P-6m2", "property": "electric field gradients and quadrupole couplings", "method": {"name": "r²SCAN+rVV10", "program": "dft", "known_error": "In our tests on 74 crystals, none a known magnet or with a U, 83 quadrupole couplings lay typically 10% from the measured ones, but small ones can be far off, and in four salts with nearly degenerate d orbitals Fe's Mössbauer splittings were mostly 1.6 to 3 times too large."}, "notes": ["The gradients are for atoms at rest. Vzz is the tensor's principal value of largest size. A coupling is the size of eQVzz/h, for the isotope's tabulated quadrupole moment Q (Stone, IAEA, INDC(NDS)-0833, 2021). A site's number counts its element's sites in the structure's order.", "The gradients are those of the magnetic state, whose order, uneven filling of the orbitals or slight distortion can give a site a gradient or an asymmetry that the structure's symmetry forbids. Where it makes a site's atoms differ, the largest is given. An NQR line leaves out the hyperfine field of that order, which would split it.", "The remaining notes are on the crystal's structure and ground state.", "Without a U, r²SCAN+rVV10 can turn an insulating sulfide or selenide with moments into a metal, as r²SCAN did GaV₄S₈ in our tests, though most such metals had no gap in HSE06 either.", "r²SCAN+rVV10 can give a metal moments that are too large, or that the real one lacks, and can choose the wrong order."], "caution": "Some of these results are doubtful; see the notes after them.", "structure": {"cell": {"a": 3.41, "c": 12.889}, "sites": [["Nb", "1a", 0, 0, 0], ["V", "1d", "1/3", "2/3", 0.5], ["Se", "2g", 0, 0, 0.3788], ["Se", "2h", "1/3", "2/3", 0.131]], "relaxed_in": "r²SCAN+rVV10", "starting_structure": "a calculated one from the Open Quantum Materials Database"}, "values": {"sites": {"Nb": {"Vzz_1e21_V_per_m2": -7.69, "asymmetry": 0.0, "Vzz_axis": "along c", "isotope": "93Nb", "quadrupole_coupling_size_MHz": 59.5, "highest_NQR_line_MHz": 9.91}, "V": {"Vzz_1e21_V_per_m2": -5.95, "asymmetry": 0.0, "isotope": "51V", "quadrupole_coupling_size_MHz": 7.48, "highest_NQR_line_MHz": 1.6}, "Se1": {"Vzz_1e21_V_per_m2": -9.48, "asymmetry": 0.0}, "Se2": {"Vzz_1e21_V_per_m2": -5.3, "asymmetry": 0.0}}}, "ground_state": {"method": "r²SCAN+rVV10", "program": "dft", "energy_above_hull_meV_per_atom": 26, "magnetic_order": "ferromagnetic", "kind_of_order_is_decided_in_this_method": false}, "notes_on_the_results": {"notes": ["By Löwdin's projections, Nb's d orbitals hold 4.10 electrons, and dxy + dx²−y² − (dxz + dyz)/2 − dz² is −0.01, with z along the axis of Vzz. These counts move charge from anions to cations, so they compare only between sites with like neighbours, and to about 0.03 electron. A positive imbalance makes Vzz more positive, but uneven p orbitals, which aren't counted, often outweigh it.", "At V, Se1 and Se2, a coarser mesh of k-points may change the gradient by up to a quarter, or by 0.04 × 10²¹ V/m² where it is small.", "The remaining notes are on the crystal's structure and ground state.", "The magnetic order is undecided, since the lowest states are too close to rank with confidence."]}, "run_times": {"this_property": ["r²SCAN+rVV10 single point with electric field gradients, 2 runs (6 atoms, spin-polarised): 43 s (1,805 k-points) and 87 s (4,032 k-points) on 16 vCPUs (AMD EPYC).", "r²SCAN+rVV10 single point (6 atoms, 900 k-points, spin-polarised): 1.8 min on 4 vCPUs (AMD EPYC).", "Together these used 42 vCPU-minutes."]}}